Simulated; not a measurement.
{"formula": "NaCa5O6", "space_group": "C2/m", "property": "plasma frequency and Fermi velocity", "method": {"name": "r²SCAN", "program": "The DFT code and BoltzTraP2 26.3.1", "known_error": "In our tests on 28 metals, its plasma frequencies missed the measured ones by 13% in the median and were mostly too high, most of all in the magnets Fe and FeSn, at 1.7 and 2.6 times the measured."}, "notes": ["BoltzTraP2 interpolated the bands from 366 irreducible k-points. The sums over the Fermi surface are at 300 K, without spin–orbit coupling. The plasma frequency is Drude's, unscreened. All electrons are taken to have one mean free path λ, which isn't calculated. Correlations that make electrons heavier are left out.", "These are the figures of the magnetic order that is given, and can change much with that order.", "The remaining notes are on the crystal's structure and ground state.", "r²SCAN can give a metal moments that are too large, or that the real one lacks, and can choose the wrong order."], "caution": "The crystal's structure or ground state is in some doubt; see the notes after the results.", "structure": {"cell": {"a": 5.873, "b": 10.175, "c": 5.863, "beta": 109.49}, "sites": [["Na", "2a", 0, 0, 0], ["Ca", "2d", 0, 0.5, 0.5], ["Ca", "4g", 0, 0.3331, 0], ["Ca", "4h", 0, 0.163, 0.5], ["O", "4i", 0.2594, 0, 0.7434], ["O", "8j", 0.2416, 0.3272, 0.7433]], "relaxed_in": "r²SCAN", "starting_structure": "a calculated one from the Alexandria database"}, "values": {"plasma_frequency_eV": 1.33, "rms_fermi_velocity_1e5_m_per_s": 1.17, "resistivity_times_mean_free_path_1e-16_ohm_m2": 36.8, "lowest_plasma_frequency_eV": 1.29, "highest_plasma_frequency_eV": 1.38, "resistivity_times_mean_free_path_along_best_axis_1e-16_ohm_m2": 34.1, "resistivity_times_mean_free_path_along_worst_axis_1e-16_ohm_m2": 38.7, "spin_polarisation_of_current_percent": -98}, "ground_state": {"method": "r²SCAN", "program": "dft", "energy_above_hull_meV_per_atom": 70, "magnetic_order": "ferromagnetic", "kind_of_order_is_decided_in_this_method": false}, "notes_on_the_results": {"notes": ["The plasma frequency is 1.38 eV at 13° from c, 1.32 at 13° from the normal to the bc plane and 1.29 along b, with a root mean square of 1.33.", "The resistivity times λ is 34.1 × 10⁻¹⁶ Ω m² at 14° from [10−1], 37.8 at 14° from [101] and 38.7 along b, with a harmonic mean of 36.8.", "The mean plasma frequency is 0.14 eV for the majority spin and 1.32 eV for the minority spin, which add in squares. In these sums the two spins have 0.02 and 0.66 states per eV and atom, with root-mean-square velocities of 0.80 and 1.18 × 10⁵ m/s. With one relaxation time, the current's spin polarisation is 98%, in favour of the minority spin.", "The remaining notes are on the crystal's structure and ground state.", "The magnetic order is undecided, since the lowest states are too close to rank with confidence.", "The ground state's Fermi level lies about 0.3 eV below a gap of about 4.7 eV, with 1 hole between them for every 12 atoms. The crystal's carriers and moments are those of holes in its anions' p bands. A functional without exact exchange spreads such holes too far, and so can a hybrid on the same symmetric structure. A real crystal would probably trap them, on single anions or in bonds between two, and not be a magnetic metal."]}, "run_times": {"this_property": ["r²SCAN single point with band energies, 3 runs (12 atoms, 576 k-points, spin-polarised): from 55 s (bands at 366 k-points) to 69 s (bands at 150 k-points) on 16 vCPUs (Intel Xeon), summing to 3.1 min.", "BoltzTraP2, band interpolation and Boltzmann transport, 2 runs (12 atoms, 13 bands): 5 s (150 irreducible k-points) and 6 s (366 irreducible k-points) on 4 vCPUs (AMD EPYC).", "Together these used 50 vCPU-minutes."]}}